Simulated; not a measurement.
{"formula": "LaPd4CuSb2", "space_group": "R-3m", "property": "Mössbauer parameters", "of": {"nucleus": "121Sb"}, "method": {"name": "r²SCAN", "program": "dft", "known_error": "In our tests its isomer shifts missed 16 measured ones by 0.5 mm/s on average, and its quadrupole couplings missed 83 measured ones of various elements, three of them Sb's, by 10% in the median."}, "notes": ["The parameters are for atoms at rest. Velocities are for the γ ray of 37.13 keV. The coupling is eQVzz, for the ground level's tabulated quadrupole moment Q of −543 mb (Stone, IAEA, INDC(NDS)-0833, 2021).", "The isomer shift is against InSb, from the density at the nucleus by a straight line that is fitted to the measured shifts of 16 sites. In our tests that line put InSb itself at +0.47 mm/s, and not at zero. How well it ranks similar crystals hasn't been tested.", "Spin–orbit coupling is left out, which can move the gradients at and beside Sb. In our tests it moved some heavy elements' by next to nothing, and Bi's in Bi₂Se₃ by over half."], "values": {"sites": {"Sb": {"isomer_shift_mm_per_s": 1.77, "quadrupole_coupling_mm_per_s": 1.23, "Vzz_1e21_V_per_m2": -2.8, "asymmetry": 0, "Vzz_axis": "along c (towards a neighbouring Pd)"}}}, "structure": {"cell": {"a": 4.468, "c": 26.694}, "sites": [["La", "3a", 0, 0, 0], ["Pd", "6c", 0, 0, 0.1393], ["Pd", "6c", 0, 0, 0.4048], ["Cu", "3b", 0, 0, 0.5], ["Sb", "6c", 0, 0, 0.242]], "relaxed_in": "r²SCAN", "starting_structure": "a calculated one from the Alexandria database"}, "ground_state": {"method": "r²SCAN", "program": "dft", "energy_above_hull_meV_per_atom": 100, "magnetic_order": "none"}, "notes_on_the_results": {"notes": ["By Löwdin's projections, Sb's valence shell holds 1.54 s and 3.56 p electrons, of which the p orbital along the axis of Vzz holds 1.23 electrons, and the two across it 1.16 each on average. These counts move charge from anions to cations, so they compare only between sites with like neighbours, and to about 0.03 electron. In our tests an imbalance of under 0.2 electron followed the gradient poorly. In a few test crystals an s electron was worth about −19 mm/s of shift, and a p electron +1."]}, "run_times": {"this_property": ["r²SCAN single point with electric field gradients, 2 runs (8 atoms): 12 s (1,372 k-points) and 15 s (2,700 k-points) on 16 vCPUs.", "r²SCAN single point (8 atoms, 722 k-points): 23 s on 4 vCPUs (AMD EPYC).", "Together these used 8.7 vCPU-minutes."]}}